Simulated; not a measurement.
{"material": "amorphous Si₂N₂O", "defect": "La in place of Si", "method": "These results are calculated by density functional theory, in the hybrid HSE06 unless a key names another functional. The film is modelled by 6 periodic cells, with no surface, which were chosen from 32 for a low energy, a wide gap and few dangling bonds. First the learned potential PET-MAD-S 1.6 quenched 1 from the melt at about 60 K/ps, with springs to keep hot anions from pairing; learned NEP potentials quenched 5 from the melt at about 4 K/ps and a chosen density, with springs against gas molecules, and the learned PET-MAD-S 1.6 annealed those. r²SCAN then aged each by keeping whichever of over 100 local disturbances lowered it, and r²SCAN+rVV10 relaxed it to zero stress. Plain r²SCAN then relaxed its atoms once more. Each site is a random Si atom of a cell. The film only relaxes about the defect, and isn't melted or annealed with it, so an impurity that was there during growth may be bonded otherwise. Our plane-wave PAW DFT code relaxed each charge at fixed volume and spin, first in r²SCAN (500 eV) from distorted starts and from the neighbouring charges' structures, and then in HSE06 (450 eV) from the best of those, at the k-point (¼, ¼, ¼), with Γ too for the band edges. Spin–orbit coupling and zero-point motion are left out. Charged cells have Kumagai and Oba's correction, and vertical levels that of Gake et al., both in our own code, with the film's dielectric constants from perturbation theory in r²SCAN, at Γ in one to three of its cells.", "known_error": "In our tests, mostly on vacancies, H and main-group guests in oxides and nitrides, a site's thermodynamic level in HSE06 moved by 0.05 eV in VASP at the same structures (root mean square), by 0.2 in a cell four times as large, and by 0.2 with 60% more starts, which moved a mean of six sites by 0.1. Most hardly moved, and a few by 1 eV or more. Those starts moved HSE06's vertical levels by 0.4 eV, and formation energies in both HSE06 and r²SCAN by 0.2, apart from two sites in Si₃N₄. Where we compared them, HSE06's gaps of such cells lay from about 1.5 eV under measured ones (SiO₂ and AlN) to about 1 over (Nb₂O₅), so whether a level near an edge is in a real film's gap isn't settled.", "check_against_measurements": "We found no measured level of an identified defect in an amorphous nitride. In HSE06, eleven vertical levels in amorphous oxides were 0.9 eV from measured absorption, photoemission and detrapping energies (root mean square), which misses our bar of 0.6, though an absorption also has the attraction that these leave out. The error in a change was 1.2 eV, against 2.1 for predicting none. HSE06's thermodynamic levels in two silicate glasses failed against redox potentials in melts: under 80% of pairs were in order, and changes were worse than predicting none. A melt compensates each charge and these cells don't, and the errors follow the defect's charge, by about 1 eV for each unit.", "definitions": "A level is the Fermi level at which two relaxed charges are equal in energy, whatever barrier lies between them. A vertical level keeps the atoms of its first charge, and has no attraction between electron and hole. Each method's edges are its own highest filled and lowest empty levels of the same cell with nothing added. They can be tail states, and they and the film's own traps can lie on the miscoordinated atoms that a fast quench leaves. U is the level at which a charge gains an electron less that at which it loses one. It is given only at sites where every carrier is on or beside the defect, and the spin on the La changes in both steps with no bond between anions made or broken, so its mean needn't be the difference of the mean levels. A carrier counts as spread if under about half of it lies in a sphere of 15 atoms' volume. So small a cell can't hold a shallow, hydrogen-like state. A state with no unpaired electron is spin-restricted. Each method has its own state of each charge, which is the lowest that it found, except that one with a spread carrier has to be 0.7 eV lower to count, and one with a carrier trapped elsewhere 0.5 eV. Charges that weren't tried can be lower, as the film itself can trap further carriers. A bond is any contact within 0.45 Å of the covalent radii's sum that no third atom bridges at over 80°. Formation energies have the Fermi level at the method's own valence edge, and exchange atoms with double hcp La and Si. They leave out what the glass itself gained, where undoing the defect shows a gain. If the La held all the change, its formal valence would be the charge plus 4. An atom's spin or share is that in its Voronoi cell.", "charges_tried": ["0", "−1"], "site": "1 of 6", "place_angstrom": [8.79, 9.6, 5.28], "bonds_of_the_Si_that_was_there_in_r2scan": "O at 1.65, N at 1.71, N at 1.77, N at 1.85 Å", "the_host_cells_atoms_by_number_of_bonds_in_r2scan": {"N": {"3": 44}, "O": {"2": 22}, "Si": {"4": 44}}, "structure_before_relaxing_made_from_the_r2scan_host": {"lattice_angstrom": [[11.022, -0.137, 0.061], [-0.137, 10.921, 0.035], [0.061, 0.035, 10.791]], "positions_angstrom": {"N1": [3.45, 0.89, 3.95], "N2": [7.99, 3.3, 9.17], "N3": [1.53, 9.65, 4.34], "N4": [6.12, 5.06, 7.89], "N5": [3.49, 0.44, 9.02], "N6": [10.26, 2.83, 3.14], "N7": [5.55, 7.4, 6.23], "N8": [6.37, 1.04, 4.39], "N9": [5.03, 4.61, 10.49], "N10": [3.64, 9.05, 10.58], "N11": [4.93, 0.68, 6.58], "N12": [4.88, 2.7, 8.5], "N13": [4.54, 2.79, 2.05], "N14": [6.62, 2.12, 0.44], "N15": [1.38, 8.79, 1.58], "N16": [0.16, 9.2, 6.72], "N17": [6.08, 4.74, 2.17], "N18": [4.64, 6.94, 9.14], "N19": [0.5, 1.02, 10.42], "N20": [4.67, 9.4, 4.94], "N21": [1.73, 7.89, 9.53], "N22": [10.86, 1.03, 7.78], "N23": [0.22, 6.28, 5.93], "N24": [6.95, 2.76, 6.6], "N25": [2.53, 2.38, 7.16], "N26": [7.3, 9.43, 4.46], "N27": [10.36, 9.59, 9.31], "N28": [8.84, 5.11, 7.34], "N29": [10.56, 7.89, 3.03], "N30": [3.05, 0.75, 0.91], "N31": [2.53, 7.8, 6.18], "N32": [8.3, 6.75, 2.13], "N33": [10.37, 7.36, 0.24], "N34": [9.1, 0.98, 10.05], "N35": [9.21, 7.87, 5.26], "N36": [0.75, 1.43, 5.12], "N37": [8.6, 5.72, 10.04], "N38": [2.05, 6.96, 3.7], "N39": [0.64, 3.85, 7.04], "N40": [9.26, 0.19, 4.24], "N41": [9.79, 4.44, 0.94], "N42": [3.1, 6.57, 0.95], "N43": [4.09, 9.12, 7.78], "N44": [10.11, 7.2, 8.21], "O45": [8.88, 10.09, 6.84], "O46": [9.87, 9.85, 1.2], "O47": [10.54, 3.34, 9.5], "O48": [2.37, 10.61, 6.56], "O49": [6.84, 0.93, 8.58], "O50": [6.06, 7.17, 3.55], "O51": [3.49, 4.93, 3.18], "O52": [5.25, 3.57, 4.64], "O53": [3.29, 4.76, 8.22], "O54": [2.64, 5.07, 5.75], "O55": [0.96, 5.16, 2.22], "O56": [7.74, 3.3, 3.99], "O57": [2.48, 2.73, 9.91], "O58": [1.22, 2.88, 1.32], "O59": [0.76, 0.7, 2.84], "O60": [7.61, 0.08, 2.02], "O61": [5.17, 0.2, 2.26], "O62": [9.73, 3.52, 5.61], "O63": [5.55, 10.76, 10.72], "O64": [5.86, 6.99, 0.84], "O65": [9.43, 5.41, 3.97], "O66": [7.38, 7.38, 8.23], "Si67": [5.92, 6.76, 7.84], "Si68": [9.25, 3.81, 4.11], "Si69": [10.39, 4.69, 6.56], "Si70": [5.65, 3.52, 0.91], "Si71": [5.9, 1.73, 7.52], "Si72": [6.59, 2.67, 4.93], "Si73": [6.59, 6.4, 2.18], "Si74": [6.31, 0.56, 1.16], "Si75": [4.82, 4.06, 3.15], "Si76": [1.79, 0.45, 4.12], "Si77": [10.37, 7.54, 6.53], "Si78": [-0.01, 8.1, 9.4], "Si79": [3.89, 10.71, 10.58], "Si80": [7.62, 0.06, 3.66], "Si81": [3.29, 2.1, 8.67], "Si82": [3.92, 1.23, 2.32], "Si83": [9.26, 6.14, 0.75], "Si84": [4.81, 4.37, 8.78], "Si85": [4.87, 0.24, 4.88], "Si86": [9.22, 4.12, 10.12], "Si87": [6.03, 8.3, 4.73], "Si88": [10.08, 10.69, 10.61], "Si89": [1.87, 6.44, 5.35], "Si90": [4.15, 8.36, 6.25], "Si91": [1.65, 9.28, 5.99], "Si92": [9.28, 7.0, 3.66], "Si93": [0.86, 2.12, 6.69], "Si94": [7.5, 4.04, 7.65], "Si95": [10.61, 1.26, 3.86], "Si96": [2.34, 4.12, 7.06], "Si97": [3.67, 10.72, 7.55], "Si98": [4.69, 6.29, 10.82], "Si99": [10.53, 1.73, 9.34], "Si100": [10.69, 8.48, 1.47], "Si101": [2.33, 8.04, 0.41], "Si102": [8.66, 6.42, 8.5], "Si103": [7.6, 1.76, 9.76], "Si104": [0.05, 3.86, 1.82], "Si105": [10.28, 10.24, 7.7], "Si106": [1.23, 8.39, 3.25], "Si107": [1.76, 1.75, 0.3], "Si108": [2.42, 5.86, 2.42], "Si109": [3.47, 8.23, 9.07], "La110": [8.79, 9.6, 5.28]}}, "gap_in_hse06_ev": 5.14, "gap_in_r2scan_ev": 4.16, "levels": [{"charges": "0/−1", "above_valence_edge_in_hse06_ev": 0.88, "below_conduction_edge_in_hse06_ev": 4.25, "above_valence_edge_in_r2scan_ev": 0.38, "notes_on_hse06": ["Here the spin changes on the atoms beside the La, and hardly on the La itself."]}], "vertical_levels": [{"from_charge": "0", "to_charge": "−1", "above_valence_edge_in_hse06_ev": 1.95, "below_conduction_edge_in_hse06_ev": 3.19}, {"from_charge": "−1", "to_charge": "0", "above_valence_edge_in_hse06_ev": 0.23, "below_conduction_edge_in_hse06_ev": 4.91}], "states_in_hse06": [{"charge": "0", "unpaired_electrons": 1, "carriers": "on or beside the defect", "lowest_of_the_charges_tried_at_fermi_levels": "below 0.88 eV", "formation_energy_in_r2scan_ev": 1.38, "bonds_of_the_added_La": "O at 2.24, N at 2.33, N at 2.42, N at 2.51, N at 2.52, N at 2.80, N at 2.88, N at 3.03 Å", "atoms_with_most_spin": [{"atom": "N26", "spin": 0.78, "from_the_added_atom_angstrom": 2.5, "bonds": "Si at 1.74, Si at 1.79, La at 2.52 Å"}], "unpaired_electrons_tried_in_either_method": [1], "starts": {"HSE06": 3, "r²SCAN": 8}, "largest_force_ev_per_angstrom": 0.043, "relaxed_positions_of_atoms_that_moved_over_0.15_angstrom": {"N6": [10.48, 3.04, 3.13], "N19": [0.45, 1.1, 10.56], "N22": [11.02, 0.99, 7.9], "N26": [7.24, 9.54, 4.28], "N27": [10.5, 9.57, 9.49], "N29": [10.48, 7.97, 3.15], "N35": [9.08, 7.48, 5.36], "N40": [9.13, 0.81, 3.85], "O45": [8.92, 10.21, 7.16], "O55": [1.02, 5.32, 2.03], "O58": [1.33, 2.99, 1.3], "O60": [7.54, 0.02, 1.87], "O65": [9.69, 5.35, 3.83], "Si77": [10.29, 7.4, 6.6], "Si80": [7.61, 0.23, 3.49], "Si95": [10.67, 1.47, 3.71], "Si104": [0.15, 3.99, 1.75], "Si105": [10.31, 10.22, 7.91], "La110": [9.62, 9.82, 5.06]}}, {"charge": "−1", "unpaired_electrons": 0, "lowest_of_the_charges_tried_at_fermi_levels": "above 0.88 eV", "formation_energy_in_r2scan_ev": 1.76, "correction_included_in_hse06_ev": 0.03, "bonds_of_the_added_La": "O at 2.26, N at 2.34, N at 2.38, N at 2.42, N at 2.56, N at 2.83, N at 2.99, N at 3.12 Å", "unpaired_electrons_tried_in_either_method": [0], "starts": {"HSE06": 1, "r²SCAN": 6}, "largest_force_ev_per_angstrom": 0.011, "relaxed_positions_of_atoms_that_moved_over_0.15_angstrom": {"N6": [10.49, 3.03, 3.15], "N19": [0.44, 1.1, 10.57], "N22": [11.03, 0.98, 7.91], "N23": [0.31, 6.21, 6.08], "N26": [7.34, 9.48, 4.19], "N27": [10.53, 9.57, 9.51], "N29": [10.47, 7.97, 3.16], "N35": [9.11, 7.43, 5.41], "N40": [9.12, 0.81, 3.87], "O45": [8.92, 10.19, 7.24], "O55": [1.03, 5.32, 2.02], "O58": [1.33, 2.99, 1.3], "O60": [7.54, 0.06, 1.87], "O65": [9.71, 5.35, 3.82], "Si77": [10.32, 7.39, 6.62], "Si80": [7.6, 0.14, 3.53], "Si87": [6.14, 8.41, 4.66], "Si92": [9.27, 6.9, 3.78], "Si95": [10.64, 1.45, 3.72], "Si104": [0.15, 3.99, 1.76], "Si105": [10.33, 10.2, 7.93], "La110": [9.52, 9.79, 5.1]}}]}